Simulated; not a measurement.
{"formula": "Zr2TiNi4Sb4", "space_group": "Pm", "property": "electric field gradients and quadrupole couplings", "method": {"name": "r²SCAN", "program": "our DFT code", "known_error": "In our tests on 74 crystals, none a known magnet or with a U, 83 quadrupole couplings lay typically 10% from the measured ones, but small ones can be far off, and in four salts with nearly degenerate d orbitals Fe's Mössbauer splittings were mostly 1.6 to 3 times too large."}, "notes": ["The gradients are for atoms at rest. Vzz is the tensor's principal value of largest size. A coupling is the size of eQVzz/h, for the isotope's tabulated quadrupole moment Q (Stone, IAEA, INDC(NDS)-0833, 2021). A site's number counts its element's sites in the structure's order.", "Spin–orbit coupling is left out, which can move the gradients at and beside Sb. In our tests it moved some heavy elements' by next to nothing, and Bi's in Bi₂Se₃ by over half.", "The gradient at Ni1, Ni2, Ni3 and Ni4 is less sure than the known error says. In our repeats of gradients over 0.3 × 10²¹ V/m² that passed our other checks, our DFT code's and VASP's sizes differed by over a quarter at 17 of 48 sites of Ni and 12 of 44 of Ir, against 4% of all others.", "The gradients are those of the magnetic state, whose order, uneven filling of the orbitals or slight distortion can give a site a gradient or an asymmetry that the structure's symmetry forbids. Where it makes a site's atoms differ, the largest is given. An NQR line leaves out the hyperfine field of that order, which would split it."], "caution": "Some of these results are doubtful; see the notes after them.", "values": {"sites": {"Zr1": {"Vzz_1e21_V_per_m2": -2.76, "asymmetry": 0.13, "isotope": "91Zr", "quadrupole_coupling_size_MHz": 11.8, "highest_NQR_line_MHz": 3.52}, "Zr2": {"Vzz_1e21_V_per_m2": -5.94, "asymmetry": 0.69, "isotope": "91Zr", "quadrupole_coupling_size_MHz": 25.3, "highest_NQR_line_MHz": 7.03}, "Ti": {"Vzz_1e21_V_per_m2": -2.34, "asymmetry": 0.56, "isotope": "49Ti", "quadrupole_coupling_size_MHz": 14.0, "highest_NQR_line_MHz": 2.9}, "Ni1": {"Vzz_1e21_V_per_m2": -2.47, "asymmetry": 0.8, "isotope": "61Ni", "quadrupole_coupling_size_MHz": 9.66, "highest_NQR_line_MHz": 5.32}, "Ni2": {"Vzz_1e21_V_per_m2": -1.2, "asymmetry": 0.32, "isotope": "61Ni", "quadrupole_coupling_size_MHz": 4.72, "highest_NQR_line_MHz": 2.4}, "Ni3": {"Vzz_1e21_V_per_m2": 1.65, "asymmetry": 0.55, "isotope": "61Ni", "quadrupole_coupling_size_MHz": 6.47, "highest_NQR_line_MHz": 3.4}, "Ni4": {"Vzz_1e21_V_per_m2": -2.17, "asymmetry": 0.36, "isotope": "61Ni", "quadrupole_coupling_size_MHz": 8.51, "highest_NQR_line_MHz": 4.35}, "Sb1": {"Vzz_1e21_V_per_m2": -16.5, "asymmetry": 0.91, "Vzz_axis": "towards a neighbouring Ti", "isotope": "121Sb", "quadrupole_coupling_size_MHz": 216, "highest_NQR_line_MHz": 58.1}, "Sb2": {"Vzz_1e21_V_per_m2": -3.87, "asymmetry": 0.85, "Vzz_axis": "along a (towards a neighbouring Ni)", "isotope": "121Sb", "quadrupole_coupling_size_MHz": 50.8, "highest_NQR_line_MHz": 13.8}, "Sb3": {"Vzz_1e21_V_per_m2": 10.4, "asymmetry": 0.02, "Vzz_axis": "at 75° to its shortest bond (to Ni)", "isotope": "121Sb", "quadrupole_coupling_size_MHz": 136, "highest_NQR_line_MHz": 40.8}, "Sb4": {"Vzz_1e21_V_per_m2": 9.07, "asymmetry": 0.87, "Vzz_axis": "towards a neighbouring Ni", "isotope": "121Sb", "quadrupole_coupling_size_MHz": 119, "highest_NQR_line_MHz": 32.2}}}, "structure": {"cell": {"a": 6.664, "b": 4.106, "c": 7.356, "beta": 93.27}, "sites": [["Zr", "1a", 0, 0, 0], ["Zr", "1b", 0.0369, 0.5, 0.4019], ["Ti", "1a", 0.5342, 0, 0.9289], ["Ni", "1a", 0.3214, 0, 0.2805], ["Ni", "1a", 0.9055, 0, 0.6363], ["Ni", "1b", 0.134, 0.5, 0.7683], ["Ni", "1b", 0.7313, 0.5, 0.1179], ["Sb", "1a", 0.291, 0, 0.6153], ["Sb", "1a", 0.7115, 0, 0.3183], ["Sb", "1b", 0.3136, 0.5, 0.0903], ["Sb", "1b", 0.7492, 0.5, 0.7687]], "relaxed_in": "r²SCAN", "starting_structure": "a calculated one from the Open Quantum Materials Database"}, "ground_state": {"method": "r²SCAN", "program": "our DFT code", "energy_above_hull_meV_per_atom": 134, "magnetic_order": "antiferromagnetic", "kind_of_order_is_decided_in_this_method": false}, "notes_on_the_results": {"notes": ["By Löwdin's projections, Sb1's p orbital along the axis of Vzz holds 1.32 electrons, and the two across it 1.21 each on average; Sb3's p orbital along the axis of Vzz holds 1.24 electrons, and the two across it 1.31 each on average; Sb4's p orbital along the axis of Vzz holds 1.20 electrons, and the two across it 1.26 each on average. These counts move charge from anions to cations, so they compare only between sites with like neighbours, and to about 0.03 electron. In our tests an imbalance of under 0.2 electron followed the gradient poorly.", "At Zr1, Zr2, Ti, Ni1, Ni2, Ni3 and Ni4, a coarser mesh of k-points may change the gradient by up to a quarter, or by 0.04 × 10²¹ V/m² where it is small.", "Where the asymmetry is near 1, Vzz's sign and axis say little.", "The remaining notes are on the crystal's structure and ground state.", "The magnetic order is undecided, since the lowest states are too close to rank with confidence. DFT often gives a metal weak moments that the real one lacks, so this one's may not be real."]}, "run_times": {"this_property": ["Our DFT code, r²SCAN single point with electric field gradients, 2 runs (22 atoms, spin-polarised): 4.1 min (216 k-points) and 12 min (462 k-points) on 16 vCPUs (AMD EPYC).", "Our DFT code, r²SCAN single point (22 atoms, 224 k-points, spin-polarised): 4.3 min on 16 vCPUs (AMD EPYC).", "Together these used 5.3 vCPU-hours."]}}